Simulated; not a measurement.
{"formula": "Ba3AgSn", "space_group": "P2_1/m", "property": "magnetic ground state among collinear orders", "method": {"name": "r²SCAN", "program": "dft", "known_error": "On metals with no moment on V to Ni or in an f shell in our tests, it told rightly whether a magnet has a net moment or is an antiferromagnet in 4 of 7, gave moments to 7 of 18 that have no magnetic order, and made weak magnets' moments several times too large. Its competing phases and elements may have used any of our builds. Put on one zero, their energies agreed within 0.13 meV per atom in nine of ten, but about one magnetic run in fifty ended in another state."}, "notes": ["The moments are spins alone, and a site's is that within a sphere whose radius is about 0.4 of its atom's shortest bond.", "A label such as Ba2 counts that element's sites, in the structure's order.", "The values leave out spin–orbit coupling.", "r²SCAN can give a metal moments that are too large, or that the real one lacks, and can choose the wrong order."], "caution": "Some of these results are doubtful; see the notes after them.", "structure": {"cell": {"a": 8.735, "b": 5.36, "c": 9.56, "beta": 114.19}, "sites": [["Ba", "2e", 0.0537, 0.25, 0.2111], ["Ba", "2e", 0.3241, 0.25, 0.9278], ["Ba", "2e", 0.6282, 0.25, 0.4089], ["Ag", "2e", 0.0471, 0.25, 0.5589], ["Sn", "2e", 0.6805, 0.25, 0.8149]], "relaxed_in": "r²SCAN", "starting_structure": "a calculated one from the Alexandria database"}, "values": {"magnetic_order": "antiferromagnetic", "kind_of_order_is_decided_in_this_method": true, "net_moment_μB_per_formula_unit": 0.0, "site_moments_μB": {"Ba2": [0.09, -0.09], "Ba3": [0.04, -0.04]}, "list_of_orders": [{"order": "the ground state's order", "energy_meV_per_magnetic_atom": -10.5}, {"order": "parallel spins", "energy_meV_per_magnetic_atom": 0}, {"order": "no moments", "energy_meV_per_magnetic_atom": 28}]}, "ground_state": {"method": "r²SCAN", "program": "dft", "energy_above_hull_meV_per_atom": 55}, "notes_on_the_results": {"notes": ["By their coarse meshes of k-points, the list's energies can be several meV off.", "Spins are parallel out to 5.36 Å, and opposed in all of the Ba2–Ba2 pairs at 6.90 Å and in none at 8.26 Å. The spins form (101) layers 2.5 Å apart, two up and two down.", "This is the lowest state found from seven collinear starts. The list's distances and energies, per magnetic atom, are from rougher runs with fewer k-points, on the structure relaxed from parallel spins. With the two compared states relaxed and with the full k-points, this state lies 11.8 meV per magnetic atom below parallel spins. Most of the moment lies outside the spheres of the atoms that count as magnetic, so these energies aren't couplings between those atoms' spins. The atoms that count as magnetic here are 1/3 of the Ba."]}}